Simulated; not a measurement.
{"formula": "K3U2ZrS6", "space_group": "C2/m", "property": "magnetic ground state among collinear orders", "method": {"name": "r²SCAN+rVV10", "program": "dft", "known_error": "On compounds of Ce, Yb and the actinides in our tests, it told rightly whether a magnet has a net moment or is an antiferromagnet in 29 of 41, and gave moments to 30 of 43 that have no magnetic order. Its competing phases and elements may have used any of our builds. Put on one zero, their energies agreed within 0.13 meV per atom in nine of ten, but about one magnetic run in fifty ended in another state."}, "notes": ["The moments are spins alone, and a site's is that within a sphere whose radius is about 0.4 of its atom's shortest bond.", "The values with spin–orbit coupling rest on a further run, with no atom moved and the spins started along c. All the others leave it out. A small change in an actinide's spin doesn't show that the coupling matters little.", "A partly filled 5f shell has several states in r²SCAN, and a calculation can end in one that is up to 0.1 eV per atom above the lowest, with another gap and another ranking of the magnetic orders. In our tests, r²SCAN's volumes for metals with moments on uranium ran from 4% too small to 7% too large.", "The moments on uranium are the spins alone, without the orbital moment, which opposes the spin and is usually as large or larger. The real moments on uranium, and their order, may be quite different, and in many such metals they vanish.", "DFT can miss strong correlation in the 5f bands of uranium, so the real states at the Fermi level may be quite different.", "r²SCAN+rVV10 can give a metal moments that are too large, or that the real one lacks, and can choose the wrong order."], "caution": "Some of these results are doubtful; see the notes after them.", "values": {"magnetic_order": "antiferromagnetic", "kind_of_order_is_decided_in_this_method": false, "net_moment_μB_per_formula_unit": 0.0, "site_moments_μB": {"U": [2.47, -2.47], "Zr": [0.52, -0.52]}, "with_spin_orbit": {"sizes_of_spin_moments_μB": {"U": 2.32, "Zr": 0.53}}, "without_it_on_the_same_k_points": {"sizes_of_spin_moments_μB": {"U": 2.47, "Zr": 0.51}}, "list_of_orders": [{"order": "the ground state's order (spins opposed in none of the U–U pairs at 3.94 Å, none at 4.00 Å and all of the U–Zr pairs at 7.67 Å)", "energy_meV_per_magnetic_atom": -3.6}, {"order": "parallel spins", "energy_meV_per_magnetic_atom": 0}, {"order": "spins opposed in all of the U–U pairs at 3.94 Å and none at 4.00 Å (no moment on Zr)", "energy_meV_per_magnetic_atom": 15.6}]}, "structure": {"cell": {"a": 6.899, "b": 11.959, "c": 7.656, "beta": 107.52}, "sites": [["K", "2a", 0, 0, 0], ["K", "4g", 0, 0.3323, 0], ["U", "4h", 0, 0.1666, 0.5], ["Zr", "2d", 0, 0.5, 0.5], ["S", "4i", 0.2493, 0, 0.7056], ["S", "8j", 0.2283, 0.3403, 0.7055]], "relaxed_in": "r²SCAN+rVV10", "starting_structure": "a calculated one from the Alexandria database"}, "ground_state": {"method": "r²SCAN+rVV10", "program": "dft", "energy_above_hull_meV_per_atom": 21}, "notes_on_the_results": {"notes": ["By their coarse meshes of k-points, the list's energies can be several meV off.", "The magnetic order is undecided, since the lowest states are too close to rank with confidence. One of them has a net moment of 7.0 μB per formula unit, and the values are for another. Spins are parallel out to 6.90 Å, and opposed in all of the U–Zr pairs at 7.65 Å and in all of the U–U pairs at 7.66 Å. The spins form alternating (001) layers, 7.3 Å apart.", "This is the lowest state found from 13 collinear starts. The list's distances and energies, per U or Zr atom, are from rougher runs with fewer k-points, on the structure relaxed from parallel spins. With the two compared states relaxed and with the full k-points, this state lies 2.8 meV per U or Zr atom below parallel spins. The list leaves out further states, from +18.9 up."]}}